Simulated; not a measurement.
{"guest": "B", "face": "Mo(111)", "about": "B on the face and between the atoms under it. That bears on whether it gathers at the face of a growing film of Mo, or is buried in it. The face was cut from the crystal with a = 3.15 Å.", "coverage": "1 B atom in the cell, or 1.9 on each nm²", "method": "Plane-wave PAW DFT in VASP 6.6.1, with its usual datasets at 450 eV. rev-vdW-DF2 made the structures, from the proposals of the learned potential PET-MAD. RPBE, BEEF-vdW and r²SCAN+rVV10 are single points on those, with all lengths scaled to each one's own lattice. The face is an ideal one, in a small cell with no other defect, and energies are electronic unless they say otherwise. The slab is Mo36, 9.7 Å thick with its lowest 9 atoms held, in a cell of 0.52 nm² by 23.5 Å. Its k-mesh is 3×3 for structures and 5×5 for energies, which are extrapolated from a Gaussian smearing of 0.2 eV, and have a dipole correction. The slab's runs have no spin, and each state was tested for a magnet from one start in rev-vdW-DF2. As the clean slab relaxed, an atom moved by 0.34 Å from the ideal cut. Against rev-vdW-DF2's, lengths are +0.9% in RPBE, +0.6% in BEEF-vdW, +0.0% in r²SCAN+rVV10. A depth is measured from the surface that a ball of radius 4 Å traces as it rolls over the film's nuclei. An atom is on the face where that is negative, shallow down to 2.15 Å, and deep from there to 4.3 Å.", "search": "PET-MAD relaxed 75 starts of the atom, on the face and under it, and found 6 minima that leave the other atoms on their sites. DFT relaxed the lowest few of each zone. A zone's state is the lowest that ended there. Any structure in which whole planes of the film had slid was set aside, even if lower, since these values are for the unfaulted film. PET-MAD then tried 32 bands between near minima, and 48 pushes of the atom. A top is the highest saddle that DFT converged on the lowest route that was found between two states, and was followed down on both sides. A route may begin at any site on the face whose depth is less than −0.8 Å, since moves along the face are taken to be easier. A lower state or route may exist, and a hop this near the face needn't have the bulk's barrier. Last, as a test, each buried state with a film atom over 0.6 Å off its clean site was shaken at random, by about 0.08 Å an atom, and relaxed again. One such shake can miss an unstable state.", "known_errors": ["Our check against measurements, mostly quoted ones, had only lone atoms in pure metals, with no halogen and only two on a lattice site. It added the interstitials' zero-point energies. For the deepest H's energy against the enthalpy of solution in the bulk, in 14 cases (H), rev-vdW-DF2 was off by a mean 0.11 eV (24% of their mean size), and by 21% in the changes between them, which met our mark. The first figure is 42% in RPBE, 52% in BEEF-vdW and 23% in r²SCAN+rVV10. For the face's state against the deepest, beside the enthalpy of segregation, in 15 cases (C, S, Si and H), rev-vdW-DF2 was off by a mean 0.29 eV (23% of their mean size), and by 56% in the changes between them, which missed our mark. The first figure is 25% in RPBE, 25% in BEEF-vdW and 30% in r²SCAN+rVV10. Those on a lattice site were off by 0.70 eV (50%) and 0.75 eV (79%), against measurements that we had marked beforehand as weak.", "For the barriers against measured ones, most of which are of diffusion in the bulk and were set beside the inner hop's, in 15 cases (C, H, N and O), rev-vdW-DF2 was off by a mean 0.24 eV (18% of their mean size), and by 34% in the changes between them, which missed our mark. The first figure is 17% in RPBE, 19% in BEEF-vdW and 19% in r²SCAN+rVV10.", "In random samples, the differences between a case's states and tops moved by a mean 0.01 eV (1% of their mean size) and at most 0.10 eV, in 174 cases, with two more k-points each way in rev-vdW-DF2. Lone atoms' formation energies then moved by a mean 0.01 eV (1% of their mean size) and at most 0.14 eV, in 171 cases. The Bader charges' grid wasn't tested.", "Our DFT code, a second code with its own datasets, differed on the energies between states and tops by a mean 0.02 eV (1% of their mean size) and at most 0.14 eV, in 122 cases, and in r²SCAN+rVV10 by a mean 0.02 eV (1% of their mean size) and at most 0.15 eV, in 122 cases. It didn't repeat the formation energies.", "On lattice sites, a larger slab moved those differences in rev-vdW-DF2 by a mean 0.11 eV (13% of their mean size) and at most 0.53 eV, in 18 cases, and the formation energies by a mean 0.09 eV (5% of their mean size) and at most 0.59 eV, in 20 cases.", "Between the atoms, a larger slab moved those differences in rev-vdW-DF2 by a mean 0.08 eV (4% of their mean size) and at most 0.37 eV, in 9 cases, and the formation energies by a mean 0.05 eV (4% of their mean size) and at most 0.20 eV, in 9 cases.", "With three times the starts, on the same potential, 1 of 119 states and 1 of 15 tops were new or over 0.05 eV lower."], "states": {"on the face": {"formation_energy_eV": {"from": "BH3 less 3/2 H2, in the gas", "rev-vdW-DF2": -1.14, "RPBE": -0.87, "BEEF-vdW": -0.93, "r²SCAN+rVV10": -1.22, "range": "0.35 eV, 34% of their mean size", "signs": "agree"}, "in_rev-vdW-DF2": {"depth_Å": -1.17, "height_over_the_clean_face's_outermost_atoms_Å": 0.4, "nearest_neighbours_Å": {"Mo": [2.11, 2.46, 2.47, 2.49]}, "bader_charge_e": -0.74, "largest_move_of_a_film_atom_Å": 0.25, "strain_energy_of_the_film_without_its_guests_on_the_structures_mesh_eV": 0.38, "wavenumbers_cm-1": "114 125 530", "it_and_its_neighbours_Å": "B 0.00 0.00 0.40; Mo 0.01 -0.02 -1.71; Mo 1.23 2.10 0.07; Mo -2.44 -0.02 0.07; Mo 1.23 -2.14 0.07"}}, "shallow": {"formation_energy_eV": {"from": "BH3 less 3/2 H2, in the gas", "rev-vdW-DF2": -0.31, "RPBE": -0.06, "BEEF-vdW": -0.08, "r²SCAN+rVV10": -0.17, "range": "0.25 eV, 161% of their mean size", "signs": "agree"}, "energy_over_that_on_the_face_eV": {"rev-vdW-DF2": 0.83, "RPBE": 0.81, "BEEF-vdW": 0.85, "r²SCAN+rVV10": 1.05, "range": "0.24 eV, 27% of their mean size", "signs": "agree"}, "in_rev-vdW-DF2": {"depth_Å": 1.97, "height_over_the_clean_face's_outermost_atoms_Å": -2.32, "nearest_neighbours_Å": {"Mo": [2.07, 2.08, 2.45, 2.45, 2.45]}, "bader_charge_e": -0.66, "largest_move_of_a_film_atom_Å": 1.21, "strain_energy_of_the_film_without_its_guests_on_the_structures_mesh_eV": 2.15, "wavenumbers_cm-1": "236 239 768", "it_and_its_neighbours_Å": "B 0.00 0.00 -2.32; Mo 0.00 0.00 -0.25; Mo 0.00 0.00 -4.40; Mo 1.22 2.12 -2.36; Mo 1.22 -2.12 -2.36; Mo -2.45 0.00 -2.36"}}, "deep": {"formation_energy_eV": {"from": "BH3 less 3/2 H2, in the gas", "rev-vdW-DF2": 0.33, "RPBE": 0.48, "BEEF-vdW": 0.44, "r²SCAN+rVV10": 0.44, "range": "0.15 eV, 36% of their mean size", "signs": "agree"}, "energy_over_that_on_the_face_eV": {"rev-vdW-DF2": 1.47, "RPBE": 1.35, "BEEF-vdW": 1.37, "r²SCAN+rVV10": 1.67, "range": "0.32 eV, 22% of their mean size", "signs": "agree"}, "in_rev-vdW-DF2": {"depth_Å": 3.75, "height_over_the_clean_face's_outermost_atoms_Å": -4.23, "nearest_neighbours_Å": {"Mo": [2.0, 2.0, 2.2, 2.2, 2.2, 2.25]}, "bader_charge_e": -0.91, "largest_move_of_a_film_atom_Å": 0.54, "strain_energy_of_the_film_without_its_guests_on_the_structures_mesh_eV": 1.82, "wavenumbers_cm-1": "559 563 909", "it_and_its_neighbours_Å": "B 0.00 0.00 -4.23; Mo 0.78 -1.35 -2.98; Mo -0.83 1.44 -5.34; Mo 0.60 -1.03 -6.07; Mo -1.92 -1.07 -4.20; Mo 1.89 1.13 -4.20; Mo -0.61 1.06 -2.34"}}}, "barriers": {"rates": "By transition-state theory for one atom, at kT/h over the highest in free energy of the top and the two states, with no tunnelling or count of equivalent paths. Only that atom vibrates, harmonically and as in rev-vdW-DF2, with modes under 50 cm⁻¹ raised to that. At a top it has the two modes across its own motion.", "°C": [200, 300, 400], "from the face to the shallow state": {"route": "PET-MAD's route has 4 saddles, of which DFT tried the highest 2. DFT tried the tops of 2 routes.", "inward": {"barrier_eV": {"rev-vdW-DF2": 2.33, "RPBE": 2.25, "BEEF-vdW": 2.28, "r²SCAN+rVV10": 2.63, "range": "0.38 eV, 16% of their mean size"}, "rev-vdW-DF2_zero_point_change_to_the_top_eV": 0.04, "rev-vdW-DF2_prefactor_at_300_°C_per_s": "8.7e+11", "log10_rate_constant_per_s": {"rev-vdW-DF2": [-13.2, -8.9, -5.8], "RPBE": [-12.4, -8.2, -5.2], "BEEF-vdW": [-12.7, -8.4, -5.4], "r²SCAN+rVV10": [-16.4, -11.5, -8.0], "range": [4.0, 3.3, 2.8]}}, "outward": {"barrier_eV": {"rev-vdW-DF2": 1.5, "RPBE": 1.43, "BEEF-vdW": 1.43, "r²SCAN+rVV10": 1.57, "range": "0.14 eV, 9% of their mean size"}, "rev-vdW-DF2_zero_point_change_to_the_top_eV": 0.01, "rev-vdW-DF2_prefactor_at_300_°C_per_s": "3.0e+12", "log10_rate_constant_per_s": {"rev-vdW-DF2": [-3.5, -0.7, 1.2], "RPBE": [-2.9, -0.2, 1.7], "BEEF-vdW": [-2.8, -0.2, 1.7], "r²SCAN+rVV10": [-4.4, -1.4, 0.6], "range": [1.6, 1.2, 1.1]}}, "top_in_rev-vdW-DF2": {"depth_Å": 1.26, "height_over_the_clean_face's_outermost_atoms_Å": -1.84, "nearest_neighbours_Å": {"Mo": [2.07, 2.09, 2.1, 2.11, 2.37]}, "bader_charge_e": -0.72, "largest_move_of_a_film_atom_Å": 0.62, "strain_energy_of_the_film_without_its_guests_on_the_structures_mesh_eV": 2.65, "wavenumbers_cm-1": "640 748", "it_and_its_neighbours_Å": "B 0.00 0.00 -1.84; Mo 1.18 0.72 -0.29; Mo 1.20 0.38 -3.51; Mo -1.84 0.54 -0.97; Mo -0.36 -1.93 -2.61; Mo -0.34 -1.57 -0.10"}, "minima_on_its_two_sides_in_rev-vdW-DF2": {"outer": {"is": "shallow", "depth_Å": 0.84, "eV_against_the_top_on_the_structures_mesh": -1.05}, "inner": {"is": "shallow", "depth_Å": 1.97, "eV_against_the_top_on_the_structures_mesh": -1.5}}}, "from the shallow state to the deep state": {"route": "PET-MAD's route has 2 saddles, of which DFT tried the highest 1.", "inward": {"barrier_eV": {"rev-vdW-DF2": 2.14, "RPBE": 2.03, "BEEF-vdW": 2.02, "r²SCAN+rVV10": 2.24, "range": "0.22 eV, 10% of their mean size"}, "rev-vdW-DF2_zero_point_change_to_the_top_eV": 0.01, "rev-vdW-DF2_prefactor_at_300_°C_per_s": "3.0e+12", "log10_rate_constant_per_s": {"rev-vdW-DF2": [-10.4, -6.4, -3.6], "RPBE": [-9.3, -5.5, -2.8], "BEEF-vdW": [-9.1, -5.3, -2.7], "r²SCAN+rVV10": [-11.5, -7.3, -4.4], "range": [2.4, 2.0, 1.7]}}, "outward": {"barrier_eV": {"rev-vdW-DF2": 1.5, "RPBE": 1.5, "BEEF-vdW": 1.49, "r²SCAN+rVV10": 1.62, "range": "0.13 eV, 9% of their mean size"}, "rev-vdW-DF2_zero_point_change_to_the_top_eV": -0.04, "rev-vdW-DF2_prefactor_at_300_°C_per_s": "8.9e+12", "log10_rate_constant_per_s": {"rev-vdW-DF2": [-2.7, 0.1, 2.0], "RPBE": [-2.6, 0.1, 2.1], "BEEF-vdW": [-2.6, 0.2, 2.1], "r²SCAN+rVV10": [-4.0, -1.0, 1.1], "range": [1.4, 1.2, 1.0]}}, "top_in_rev-vdW-DF2": {"depth_Å": 3.21, "height_over_the_clean_face's_outermost_atoms_Å": -3.73, "nearest_neighbours_Å": {"Mo": [2.03, 2.06, 2.07, 2.09]}, "bader_charge_e": -0.75, "largest_move_of_a_film_atom_Å": 0.45, "strain_energy_of_the_film_without_its_guests_on_the_structures_mesh_eV": 2.47, "wavenumbers_cm-1": "682 726", "it_and_its_neighbours_Å": "B 0.00 0.00 -3.73; Mo -0.41 -1.88 -4.39; Mo -1.83 0.67 -3.06; Mo 1.23 0.59 -5.30; Mo 1.04 0.84 -2.13"}, "minima_on_its_two_sides_in_rev-vdW-DF2": {"outer": {"is": "deep", "depth_Å": 2.64, "eV_against_the_top_on_the_structures_mesh": -1.22}, "inner": {"is": "deep", "depth_Å": 3.76, "eV_against_the_top_on_the_structures_mesh": -1.48}}}}, "doubts": ["Some of these results are doubtful; see the notes after them."], "notes_on_the_results": {"doubts": ["The shallow state has one of the film's atoms 1.2 Å off its site, so its energy includes that rearrangement.", "The top before the shallow state has a whole plane of the film shifted sideways by 0.3 Å, so its energy may depend on the slab's size."]}, "run_times": ["rev-vdW-DF2 single points on a crystal at several volumes in VASP (1 atoms): 353 s on 16 vCPUs (AMD EPYC).", "RPBE single points on a crystal at several volumes in VASP (1 atoms): 25 s on 16 vCPUs (AMD EPYC).", "BEEF-vdW single points on a crystal at several volumes in VASP (1 atoms): 420 s on 16 vCPUs (AMD EPYC).", "r²SCAN+rVV10 single points on a crystal at several volumes in VASP (1 atoms): 94 s on 16 vCPUs (AMD EPYC).", "a search with the learned potential PET-MAD, 6 runs (36 to 37 atoms): 17 to 1,307 s each on 16 vCPUs (AMD EPYC, Intel Xeon).", "rev-vdW-DF2 relaxation of a slab in VASP, with the learned potential PET-MAD choosing the steps, 9 runs (36 to 37 atoms): 393 to 1,265 s each on 16 vCPUs (AMD EPYC, Intel Xeon).", "rev-vdW-DF2 single point on a slab in VASP, with Bader's charges by critic2, 6 runs (36 to 37 atoms): 439 to 744 s each on 16 vCPUs (AMD EPYC, Intel Xeon).", "RPBE, BEEF-vdW and r²SCAN+rVV10 single points on a slab in VASP, 6 runs (36 to 37 atoms): 1,402 to 3,687 s each on 16 vCPUs (AMD EPYC, Intel Xeon).", "rev-vdW-DF2 test for spin in VASP (36 atoms): 1,509 s on 16 vCPUs (AMD EPYC).", "rev-vdW-DF2 test for spin, force constants of a guest, and single point without it in VASP, 5 runs (37 atoms): 1,696 to 10,322 s each on 16 vCPUs (AMD EPYC, Intel Xeon).", "rev-vdW-DF2 search for a saddle in VASP, with the learned potential PET-MAD choosing the steps, 4 runs (37 atoms): 1,002 to 1,319 s each on 16 vCPUs (AMD EPYC, Intel Xeon).", "rev-vdW-DF2 relaxations from a saddle's two sides in VASP, with the learned potential PET-MAD choosing the steps, 2 runs (37 atoms): 1,879 to 2,842 s each on 16 vCPUs (AMD EPYC).", "rev-vdW-DF2 relaxation of a molecule, and its single points in four functionals, in VASP, 2 runs (2 to 4 atoms): 132 to 462 s each on 16 vCPUs (AMD EPYC)."]}